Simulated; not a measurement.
{"material": "amorphous SiO₂/largely crystalline HfO₂ with an oxide layer of 75% Pb and 25% V", "family": "dipole layers between amorphous silica and largely crystalline hafnia", "design": {"dopant": "Pb", "codopant": "V", "share": 25}, "added_cations_1e14_per_cm2": {"Pb": 5.44, "V": 1.81}, "method": "Learned potentials made this structure. NEP89 quenched the two films, and PET-MAD relaxed them, and then, with every mass set to 25 u, melted the middle of the stack at 5000 K, held it at 3200 K for 4.5 ps, cooled it to 1400 K in 9 ps and then to 100 K, and relaxed it. r²SCAN at 500 eV (PAW, Γ point, dipole correction) then relaxed it for up to 12 steps, towards 0.12 eV/Å. Atoms tagged 0 stayed where the potentials put them, and those tagged 2 moved as one body. The undoped stacks' and crystalline oxides' values were calculated beforehand in the DFT code, with the same PAW files. A threshold shift is the vacuum step of a blank, which is the same stack with a layer of HfO₂, less this stack's.", "check_against_measurements": "This method missed its check: for six elements, differences between mean shifts were 0.32 V off, where 0.25 was allowed and predicting no change gives 0.44. That supports a large change's direction, and not its size. The other quantities are unchecked. No measured shift was compared for Pb. No measured shift was compared for V.", "limits": "There is no silicon channel, gate metal or fixed charge, and the layer was put at the interface by hand. The potentials have no explicit long-range electrostatics. PET-MAD's energies favour large dipoles more than r²SCAN's do, so it probably exaggerates differences between layers. The slab's free faces can set its gap. The melt's height is fixed by an assumed volume for each oxide, which the added thickness mostly repeats.", "note": "This is one small glass. Its step scatters from glass to glass by 0.6 to 1.2 V, depending on the layer, so only the mean of many is a prediction. A state's shares are as the DFT code divides it among the atoms, and another division would give other shares.", "zero_of_the_shifts": "The blank only adds HfO₂ to HfO₂, which should shift nothing, yet its vacuum step lies 0.26 ± 0.05 V from that of the stack with no layer, for an unknown cause. So the zero of these shifts is unsure by about that much, and those from the blank were mostly more negative than the measured ones.", "threshold_shift_of_all_cells_V": {"mean": -0.784, "standard_error": 0.07, "cells": 127, "mean_from_the_stack_with_no_layer": -0.523}, "r2SCAN": {"vacuum_step_hafnia_less_silica_eV": -1.679, "slab_gap_eV": 2.25, "highest_filled_state_shares": {"O": 0.77, "Si": 0.0, "Hf": 0.04, "Pb": 0.18, "V": 0.01}, "lowest_empty_state_shares": {"O": 0.23, "Si": 0.0, "Hf": 0.03, "Pb": 0.01, "V": 0.72}, "threshold_shift_V": -0.245, "largest_force_left_eV_per_angstrom": 1.002, "dopants": {"Pb": {"effective_coordination_number": 3.51, "oxygen_bond_angstrom": 2.347, "share_of_its_oxygens_on_Si": 0.3, "share_of_its_oxygens_on_Hf": 0.8}, "V": {"effective_coordination_number": 4.07, "oxygen_bond_angstrom": 1.762, "share_of_its_oxygens_on_Si": 0.22, "share_of_its_oxygens_on_Hf": 0.67}}, "Si_O_Si_bridges": 43, "oxygens_on_one_Si": 10, "O_O_bonds": 0}, "structure_from_the_learned_potentials": {"cell_angstrom": [10.5, 10.5, 30.0], "elements": "O O O O O Si O Si O O O O Si O Si O Si O Si O O O O Si O Si Si Si O Si O O O Si O Si Si O Si Si O O Si O O Si O Si O O O O O O O Si Si O O O O Si O O O O O O Si O O Si O O O O Hf O Hf Hf Hf Hf O O O O O O O Hf O O O O O O Hf O Hf Hf O O O O O O Hf O O O O Hf O Hf O O O Hf O Hf O O O O Hf O O O O O Hf Hf Hf O O Hf Hf O O Hf O Hf Hf Hf O Pb O V O Pb O O V O O Pb Pb O O O Pb O Pb", "tags": "1110100010101001100111111110100100011111110100100011001110100000010000101121112222212122212111212212111121221121212122222211221222121111121121121111111111111111111", "positions_angstrom": [[2.702, 1.745, 11.184], [2.26, 7.899, 10.169], [5.53, 5.252, 12.058], [7.817, 4.798, 8.132], [7.84, 5.263, 12.989], [1.522, 1.25, 6.382], [5.402, 3.393, 7.876], [4.64, 0.647, 6.513], [8.377, 3.053, 20.267], [2.52, 8.545, 5.562], [4.127, 4.616, 9.92], [1.077, 5.396, 6.862], [5.788, 0.268, 9.46], [9.558, 6.74, 8.094], [8.636, 4.002, 6.976], [9.449, 1.014, 9.358], [1.749, 8.57, 11.58], [3.071, 0.876, 6.268], [10.462, 2.067, 8.735], [6.292, 9.231, 9.561], [1.528, 7.713, 12.931], [7.324, 6.874, 9.144], [8.455, 0.119, 11.521], [8.386, 6.454, 12.002], [0.271, 1.258, 12.085], [0.262, 7.176, 13.853], [8.316, 1.393, 10.479], [1.106, 8.886, 6.279], [7.264, 7.557, 11.579], [4.436, 5.568, 5.88], [0.708, 10.421, 5.819], [0.67, 2.879, 9.955], [4.964, 9.688, 5.879], [10.241, 6.297, 6.674], [1.336, 2.779, 5.776], [8.76, 10.342, 14.888], [4.395, 5.764, 11.037], [6.969, 1.326, 9.614], [3.329, 0.31, 10.876], [9.939, 10.348, 12.114], [4.949, 7.14, 10.382], [9.06, 5.739, 10.64], [2.011, 4.146, 6.408], [0.311, 9.278, 11.279], [1.316, 8.785, 7.906], [4.153, 4.334, 8.36], [6.56, 2.938, 13.161], [5.995, 3.208, 6.351], [0.04, 7.7, 5.896], [4.352, 5.691, 7.501], [9.457, 7.269, 12.895], [0.315, 7.923, 15.271], [7.597, 3.036, 6.245], [9.241, 5.176, 6.007], [2.898, 10.252, 9.42], [1.236, 2.376, 11.377], [6.459, 7.732, 10.155], [9.753, 3.099, 7.717], [9.585, 10.311, 16.265], [5.626, 4.54, 5.486], [3.855, 8.33, 7.801], [4.02, 8.399, 6.171], [4.667, 7.1, 5.435], [5.421, 1.825, 5.747], [1.115, 1.322, 7.927], [8.535, 2.776, 11.218], [2.792, 3.655, 7.762], [5.012, 0.698, 8.097], [2.661, 8.774, 8.823], [3.067, 4.83, 5.366], [2.852, 9.716, 11.979], [8.626, 5.834, 9.062], [3.074, 5.883, 11.927], [5.624, 5.236, 20.956], [2.198, 1.951, 24.632], [3.233, 5.698, 15.249], [3.663, 9.4, 20.552], [0.399, 1.732, 19.916], [7.448, 8.348, 24.205], [2.197, 5.762, 23.11], [0.448, 8.349, 24.208], [0.448, 3.098, 24.207], [7.448, 6.875, 22.817], [9.738, 8.271, 20.344], [0.447, 9.6, 22.623], [1.306, 3.559, 12.438], [0.449, 1.627, 22.818], [5.699, 7.203, 24.631], [0.448, 4.35, 22.625], [2.318, 4.928, 13.453], [9.196, 9.642, 24.579], [0.587, 4.582, 19.345], [2.244, 5.717, 21.005], [8.522, 7.911, 17.376], [9.197, 1.951, 24.631], [8.917, 0.226, 20.9], [3.949, 8.348, 24.208], [7.447, 1.626, 22.817], [6.162, 3.832, 17.045], [5.697, 5.762, 23.109], [1.961, 8.357, 20.372], [2.293, 0.339, 21.03], [5.462, 10.369, 16.337], [6.179, 2.115, 18.374], [2.198, 7.202, 24.634], [5.552, 8.506, 20.726], [5.697, 0.513, 23.107], [9.198, 7.201, 24.633], [5.535, 7.558, 17.0], [0.585, 9.977, 18.377], [3.946, 4.348, 22.626], [7.673, 8.762, 20.552], [7.447, 9.599, 22.621], [10.31, 8.519, 17.114], [3.946, 9.598, 22.624], [4.102, 9.91, 18.725], [2.195, 9.643, 24.582], [2.197, 0.513, 23.108], [0.448, 6.876, 22.818], [9.198, 0.513, 23.106], [5.698, 1.952, 24.632], [5.697, 4.394, 24.584], [4.925, 2.451, 15.946], [9.377, 5.544, 21.003], [7.448, 3.098, 24.208], [3.948, 1.626, 22.818], [7.366, 6.966, 19.774], [3.947, 6.875, 22.821], [7.446, 4.349, 22.624], [2.195, 4.393, 24.584], [4.55, 1.012, 17.67], [9.198, 5.762, 23.108], [7.306, 1.279, 19.932], [2.191, 3.354, 15.327], [5.8, 0.762, 20.981], [0.463, 10.063, 20.343], [10.356, 3.465, 20.668], [9.197, 4.391, 24.581], [0.935, 7.129, 18.117], [6.887, 8.94, 16.934], [5.698, 9.644, 24.581], [0.676, 6.666, 20.003], [7.522, 5.011, 20.329], [3.948, 3.098, 24.209], [9.78, 9.966, 13.665], [3.599, 4.024, 20.417], [4.374, 4.547, 17.281], [6.204, 4.473, 13.495], [4.244, 3.957, 13.904], [5.848, 0.743, 14.218], [8.04, 1.278, 14.602], [0.577, 5.611, 14.076], [3.706, 3.867, 15.618], [2.815, 1.806, 17.701], [4.916, 0.494, 10.826], [5.128, 6.85, 19.242], [0.658, 1.735, 17.584], [7.298, 9.948, 18.899], [7.167, 4.734, 18.42], [7.508, 9.287, 15.029], [3.269, 7.493, 16.463], [6.491, 4.659, 15.24], [9.155, 3.153, 13.294]]}, "structure_after_r2SCAN": {"cell_angstrom": [10.5, 10.5, 30.0], "elements": "O O O O O Si O Si O O O O Si O Si O Si O Si O O O O Si O Si Si Si O Si O O O Si O Si Si O Si Si O O Si O O Si O Si O O O O O O O Si Si O O O O Si O O O O O O Si O O Si O O O O Hf O Hf Hf Hf Hf O O O O O O O Hf O O O O O O Hf O Hf Hf O O O O O O Hf O O O O Hf O Hf O O O Hf O Hf O O O O Hf O O O O O Hf Hf Hf O O Hf Hf O O Hf O Hf Hf Hf O Pb O V O Pb O O V O O Pb Pb O O O Pb O Pb", "tags": "1110100010101001100111111110100100011111110100100011001110100000010000101121112222212122212111212212111121221121212122222211221222121111121121121111111111111111111", "positions_angstrom": [[2.776, 1.811, 11.124], [2.223, 7.942, 10.185], [5.681, 5.13, 11.912], [7.817, 4.798, 8.132], [7.926, 5.128, 12.917], [1.522, 1.25, 6.382], [5.402, 3.393, 7.876], [4.64, 0.647, 6.513], [8.298, 2.228, 19.986], [2.52, 8.545, 5.562], [4.077, 4.648, 9.909], [1.077, 5.396, 6.862], [5.823, 0.273, 9.454], [9.558, 6.74, 8.094], [8.636, 4.002, 6.976], [9.463, 1.0, 9.368], [1.728, 8.616, 11.594], [3.071, 0.876, 6.268], [10.462, 2.067, 8.735], [6.354, 9.24, 9.572], [1.617, 7.649, 12.874], [7.32, 6.862, 9.156], [8.475, 0.228, 11.623], [8.408, 6.378, 11.985], [0.381, 1.282, 12.036], [0.345, 7.099, 13.758], [8.358, 1.439, 10.498], [1.106, 8.886, 6.279], [7.302, 7.52, 11.602], [4.436, 5.568, 5.88], [0.708, 10.421, 5.819], [0.715, 2.903, 9.907], [4.964, 9.688, 5.879], [10.241, 6.297, 6.674], [1.336, 2.779, 5.776], [8.535, 10.397, 15.017], [4.476, 5.738, 11.044], [6.981, 1.351, 9.671], [3.332, 0.34, 10.842], [9.944, 10.468, 12.263], [4.976, 7.158, 10.425], [9.101, 5.727, 10.612], [2.011, 4.146, 6.408], [0.24, 9.285, 11.492], [1.316, 8.785, 7.906], [4.153, 4.334, 8.36], [6.66, 2.627, 12.677], [5.995, 3.208, 6.351], [0.04, 7.7, 5.896], [4.352, 5.691, 7.501], [9.513, 7.18, 12.86], [0.332, 7.99, 15.088], [7.597, 3.036, 6.245], [9.241, 5.176, 6.007], [2.883, 10.261, 9.405], [1.297, 2.418, 11.319], [6.492, 7.737, 10.181], [9.753, 3.099, 7.717], [8.964, 9.884, 16.516], [5.626, 4.54, 5.486], [3.855, 8.33, 7.801], [4.02, 8.399, 6.171], [4.667, 7.1, 5.435], [5.421, 1.825, 5.747], [1.115, 1.322, 7.927], [8.721, 2.85, 11.132], [2.792, 3.655, 7.762], [5.012, 0.698, 8.097], [2.661, 8.774, 8.823], [3.067, 4.83, 5.366], [2.819, 9.784, 11.975], [8.626, 5.834, 9.062], [3.232, 5.851, 12.045], [5.545, 4.408, 20.526], [2.079, 1.115, 24.25], [3.569, 5.425, 15.17], [3.554, 8.532, 20.146], [0.318, 0.956, 19.589], [7.329, 7.513, 23.823], [2.077, 4.927, 22.728], [0.328, 7.514, 23.826], [0.329, 2.262, 23.825], [7.329, 6.04, 22.435], [9.612, 7.498, 19.904], [0.328, 8.764, 22.241], [1.311, 3.594, 12.392], [0.329, 0.791, 22.435], [5.58, 6.368, 24.249], [0.329, 3.514, 22.242], [2.454, 4.822, 13.501], [9.076, 8.807, 24.196], [0.411, 3.762, 18.9], [2.068, 4.846, 20.622], [8.327, 7.238, 16.764], [9.078, 1.115, 24.249], [8.827, -0.585, 20.539], [3.829, 7.513, 23.826], [7.328, 0.79, 22.435], [6.559, 2.788, 16.55], [5.578, 4.926, 22.727], [1.848, 7.505, 19.952], [2.198, -0.509, 20.655], [4.975, 9.626, 15.81], [6.205, 1.201, 17.995], [2.078, 6.366, 24.251], [5.426, 7.664, 20.27], [5.577, -0.323, 22.724], [9.078, 6.366, 24.25], [5.552, 7.144, 16.624], [0.611, 9.296, 18.042], [3.826, 3.512, 22.244], [7.493, 7.911, 20.175], [7.328, 8.764, 22.239], [10.151, 7.914, 16.928], [3.826, 8.763, 22.242], [3.927, 9.197, 18.326], [2.076, 8.808, 24.199], [2.078, -0.322, 22.726], [0.329, 6.041, 22.436], [9.078, -0.322, 22.724], [5.578, 1.117, 24.25], [5.578, 3.558, 24.201], [4.914, 1.826, 15.584], [9.266, 4.756, 20.626], [7.328, 2.262, 23.826], [3.828, 0.79, 22.436], [7.295, 6.137, 19.308], [3.828, 6.039, 22.439], [7.326, 3.514, 22.242], [2.075, 3.557, 24.202], [4.44, 0.335, 17.328], [9.079, 4.927, 22.726], [7.238, 0.485, 19.648], [2.402, 3.169, 15.256], [5.674, -0.064, 20.602], [0.363, 9.277, 19.995], [10.272, 2.693, 20.308], [9.078, 3.556, 24.198], [0.535, 6.338, 17.751], [6.955, 8.52, 16.547], [5.579, 8.808, 24.198], [0.506, 5.859, 19.621], [7.437, 4.189, 19.896], [3.828, 2.262, 23.826], [9.754, 10.405, 13.888], [3.536, 3.258, 19.994], [4.785, 3.778, 17.025], [6.239, 4.075, 13.238], [4.386, 3.63, 13.653], [5.701, 0.44, 13.89], [7.732, 1.34, 15.151], [0.725, 5.574, 14.115], [3.978, 3.558, 15.439], [2.784, 1.212, 17.519], [4.925, 0.445, 10.812], [5.107, 6.009, 18.56], [0.647, 1.192, 17.346], [7.191, 9.156, 18.567], [7.39, 3.776, 17.978], [7.354, 9.287, 14.624], [3.586, 7.623, 15.866], [6.665, 4.021, 14.947], [9.308, 3.26, 13.239]]}, "run_times": ["melt and quench of 2 cells with the learned potential PET-MAD, 64 runs (163 atoms): 3,244 to 5,828 s each on 4 vCPUs (AMD EPYC, Intel Xeon).", "r²SCAN relaxation, 127 runs (163 atoms): 108 to 819 s each on 16 vCPUs (AMD EPYC, Intel Xeon).", "HSE06 single point, 4 runs (163 atoms): 756 to 891 s each on 16 vCPUs (AMD EPYC)."]}